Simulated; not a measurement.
{"formula": "P2S7", "space_group": "P2_1/c", "property": "Seebeck coefficient against doping and temperature", "of": {"carriers": "electrons"}, "method": {"name": "Boltzmann equation at a constant relaxation time, on r²SCAN's bands with spin–orbit coupling and without rVV10", "program": "The DFT code and BoltzTraP2 26.3.1", "known_error": "In our only tests with gaps over 1 eV in r²SCAN, on three oxides and TiCoSb, whose gaps reach 2.2 eV, it fell short of all 14 measured coefficients, typically by a third. Our checks add no k-points between the lines that a note describes, so a value can occasionally be off by several times what they show, above all where many bands cross near an edge, as in a supercell."}, "notes": ["Each mass is that of one parabolic band with as many electrons and the same conductivity or Seebeck coefficient.", "The values without an axis are for grains of all orientations side by side. In so low a symmetry the axes are the conductivity's principal ones, which are found anew at each doping and temperature.", "While one sign of carrier conducts, the coefficient depends on how the relaxation time changes with energy, and not on its length. The second set of values has scattering in proportion to the density of states, which in doped crystals missed measurements by more, nearly always falling short, and sometimes had the wrong sign.", "The highest power factor is sought among the dopings of 10¹⁷ to 10²¹ per cm³ that give the coefficient the carriers' own sign, and leave the Fermi level within 0.5 eV of the gap.", "Doping only moves the Fermi level in the static crystal's bands, which is crude at 10²¹ per cm³. Phonon drag and polarons are left out, and whether the crystal can be so doped or so heated isn't calculated.", "The remaining notes are on the crystal's structure and ground state.", "The gap in r²SCAN+rVV10 is typically 20 to 30% too narrow, by our tests."], "values": {"net_doping_per_cm3": [1e+18, 1e+19, 1e+20, 1e+21], "seebeck_coefficient_microvolt_per_K": {"300 K": [-612, -414, -219, -50], "600 K": [-680, -482, -285, -98], "900 K": [-717, -518, -320, -125]}, "seebeck_coefficient_with_scattering_by_density_of_states_microvolt_per_K": {"300 K": [-573, -375, -184, -21], "600 K": [-643, -445, -248, -58], "900 K": [-682, -484, -286, -91]}, "seebeck_coefficient_by_axis_microvolt_per_K": {"best conducting": {"300 K": [-618, -420, -226, -54], "600 K": [-686, -488, -290, -101], "900 K": [-720, -522, -324, -127]}, "second": {"300 K": [-594, -396, -198, -20], "600 K": [-652, -454, -256, null], "900 K": [-691, -493, -295, null]}, "third": {"300 K": [-604, -407, -216, -66], "600 K": [-692, -494, -298, -121], "900 K": [-734, -536, -338, -146]}}, "conductivity_over_relaxation_time_1e18_per_ohm_m_s": {"300 K": [0.018, 0.18, 1.7, 12], "600 K": [0.013, 0.13, 1.3, 9.8], "900 K": [0.01, 0.1, 0.97, 7.8]}, "conductivity_over_relaxation_time_by_axis_1e18_per_ohm_m_s": {"best conducting": {"300 K": [0.037, 0.37, 3.6, 28], "600 K": [0.029, 0.29, 2.9, 22], "900 K": [0.022, 0.22, 2.2, 18]}, "second": {"300 K": [0.012, 0.12, 1.1, 5.1], "600 K": [0.0074, 0.074, 0.7, 4.2], "900 K": [0.0049, 0.049, 0.47, 3.2]}, "third": {"300 K": [0.0044, 0.044, 0.41, 3.1], "600 K": [0.0034, 0.034, 0.33, 2.7], "900 K": [0.0027, 0.027, 0.27, 2.3]}}, "fermi_level_above_the_conduction_band_bottom_eV": {"300 K": [-0.12, -0.06, 0.0, 0.12], "600 K": [-0.3, -0.19, -0.06, 0.1], "900 K": [-0.51, -0.33, -0.15, 0.06]}, "conductivity_mass_in_electron_masses": {"300 K": [1.6, 1.6, 1.6, 2.4], "600 K": [2.1, 2.1, 2.2, 2.9], "900 K": [2.8, 2.8, 2.9, 3.6]}, "seebeck_mass_in_electron_masses": {"300 K": [2.5, 2.5, 2.4, 1.7], "600 K": [2.1, 2.1, 2.1, 1.8], "900 K": [1.9, 1.9, 1.9, 1.6]}, "highest_power_factor_over_relaxation_time_1e10_W_per_m_K2_s": {"300 K": 8.8, "600 K": 14, "900 K": 15}, "doping_at_that_power_factor_per_cm3": {"300 K": 2e+20, "600 K": 3e+20, "900 K": 5e+20}, "seebeck_coefficient_at_that_power_factor_microvolt_per_K": {"300 K": -169, "600 K": -182, "900 K": -190}, "gap_of_these_bands_eV": 2.26}, "structure": {"cell": {"a": 6.506, "b": 10.755, "c": 12.64, "beta": 93.64}, "sites": [["P", "4e", 0.02, 0.1824, 0.1005], ["P", "4e", 0.3432, 0.7059, 0.8197], ["S", "4e", 0.0325, 0.6461, 0.8224], ["S", "4e", 0.0766, 0.2204, 0.9414], ["S", "4e", 0.1533, 0.6571, 0.1058], ["S", "4e", 0.2336, 0.0708, 0.1548], ["S", "4e", 0.2875, 0.6205, 0.3942], ["S", "4e", 0.404, 0.7404, 0.6605], ["S", "4e", 0.4476, 0.0969, 0.6187]], "relaxed_in": "r²SCAN+rVV10", "starting_structure": "a calculated one from the Materials Project"}, "ground_state": {"method": "r²SCAN+rVV10", "program": "dft", "energy_above_hull_meV_per_atom": 0, "magnetic_order": "none"}, "notes_on_the_results": {"notes": ["The bands have a gap of 2.26 eV, against a gap of 2.27 eV without spin–orbit coupling.", "The sums count the calculated bands' states within 1.2 eV of the band edges, with BoltzTraP2's limit on the Fermi function's argument (fd._FD_XMAX) set to 60. For the second set, our script finds the mean squared velocity at each energy in bins of 0.005 meV, on up to eight randomly shifted k-meshes.", "BoltzTraP2 interpolated the bands from 169 k-points that symmetry leaves distinct, and misses further points near the edges by about 2 meV. The crystal's lattice planes lie up to 12.6 Å apart, so each k-point near a band edge was put on a line of 12 across the zone, at right angles to those planes. As a check, the sums were repeated with lines of half as many, and with a Fourier series that is smoother from one line to the next, each time with other random shifts. That changes the given tables of Seebeck coefficients and conductivities by 5% or less, with a coefficient's size taken as at least 86 μV/K and at most 500. Any that it changes by over 5%, or doesn't give, is null, as is an axis's coefficient wherever its conductivity is. So is any mass or power factor that rests on one, or itself changes by over 10%, or whose best doping isn't settled."]}, "run_times": {"this_property": ["r²SCAN single point (36 atoms, 12 k-points): 14 s on 4 vCPUs (AMD EPYC).", "r²SCAN single point (36 atoms, 54 k-points): 11 s on 16 vCPUs (AMD EPYC).", "r²SCAN single point with band energies, 3 runs (36 atoms, 12 k-points): from 10 s (bands at 9 k-points) to 25 s (bands at 61 k-points) on 16 vCPUs (AMD EPYC), summing to 51 s.", "r²SCAN+SOC single point with band energies, 3 runs (36 atoms, 12 k-points): from 19 s (bands at 5 k-points) to 1.7 min (bands at 61 k-points) on 16 vCPUs (AMD EPYC), summing to 2.7 min.", "r²SCAN+SOC single point with band energies (36 atoms, 12 k-points, bands at 113 k-points): 5.0 min on 16 vCPUs (Intel Xeon).", "BoltzTraP2, band interpolation and Boltzmann transport, 3 runs (36 atoms, 31 bands): from 16 s (169 irreducible k-points) to 19 s (100 irreducible k-points) on 4 vCPUs (AMD EPYC), summing to 52 s.", "Together these used 2.4 vCPU-hours."]}}